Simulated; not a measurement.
{"formula": "ScZr6In", "space_group": "P4/mmm", "property": "surface energy and work function", "of": {"face": "(0 0 1)", "terminations": ["2 Zr, with ZrIn at 2.26 Å beneath it as cut", "ScZr, with 2 Zr at 2.29 Å beneath it as cut"]}, "method": {"name": "r²SCAN on a slab", "program": "dft", "known_error": "In our r²SCAN tests, work functions were 0.2 eV too low on average and up to 0.7 (37 faces of 16 crystals), and five elements' mean surface energies within 21% of measurement; compounds' are untested."}, "notes": ["The surface stress is rough: in our test on one face of a metal, it went from 0.8 to 1.9 N/m with the mesh and the thickness.", "The cut breaks 19.8 Sc–Zr (3.21 Å) and 19.8 Zr–Zr (3.21 Å) bonds per nm², for the two new faces together.", "The slab's two sides differ, so its energy and stress are their means, and any pair of numbers is in the order of the terminations.", "The slab is bare and stoichiometric. A learned potential (PET-OMat) chose its cut and starting positions, from which r²SCAN relaxed it, with its middle held. A reconstruction may have been missed, and no other thickness was tried."], "structure": {"cell": {"a": 4.496, "c": 9.094}, "sites": [["Sc", "1a", 0, 0, 0], ["Zr", "1c", 0.5, 0.5, 0], ["Zr", "1d", 0.5, 0.5, 0.5], ["Zr", "4i", 0, 0.5, 0.2519], ["In", "1b", 0, 0, 0.5]], "relaxed_in": "r²SCAN", "starting_structure": "a calculated one from the Alexandria database", "slab": {"atoms": 16, "thickness_A": 18.2, "surface_cell": {"a": 4.5, "b": 4.5, "gamma": 90.0}}}, "values": {"mean_surface_energy_J_per_m2": 1.56, "work_function_eV": [3.87, 3.48], "mean_tensile_surface_stress_averaged_over_directions_N_per_m": 1.6, "outer_atoms_move_out_from_slab_middle_A": [{"Zr": -0.09}, {"Sc": -0.07, "Zr": -0.2}]}, "ground_state": {"method": "r²SCAN", "program": "dft", "energy_above_hull_meV_per_atom": 56, "magnetic_order": "none"}, "run_times": {"this_property": ["The learned potential PET-OMat, first guess at the structure, which DFT may not use (8 atoms): 12 s on 4 vCPUs (AMD EPYC).", "The learned potential PET-OMat, screening and relaxations of candidate slabs, 3 runs (at most 112 atoms): from 24 s (1 face) to 2.7 min (13 faces) on 16 vCPUs (AMD EPYC), summing to 3.8 min.", "r²SCAN relaxation in a fixed cell, 6 runs (cell with vacuum): from 33 s (24 atoms, 36 k-points, 5 steps) to 2.0 min (24 atoms, 36 k-points, 6 steps) on 16 vCPUs, summing to 8.6 min.", "r²SCAN single point, 8 runs: from 10 s (8 atoms, 1,352 k-points) to 1.8 min (24 atoms, 78 k-points, cell with vacuum) on 16 vCPUs, summing to 8.4 min.", "r²SCAN single point, 2 runs (8 atoms): 52 s (1,170 k-points) and 85 s (1,326 k-points) on 4 vCPUs (Intel Xeon).", "Together these used 5.7 vCPU-hours.", "These runs were for 6 cuts of its faces together."]}}